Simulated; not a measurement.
{"formula": "SrCaU2O8", "space_group": "R-3m", "property": "refractive index and optical absorption", "method": {"name": "r²SCAN by independent particles, moved to HSE06's gap, without excitons, local fields, phonons or spin–orbit coupling", "program": "dft", "known_error": "In our tests on 54 crystals with direct gaps over 1.2 eV, it missed the refractive index measured below the gap by 3% on average, while Abbe numbers were about a quarter too high, and absorption near the edge was often only half the measured."}, "notes": ["The onsets share the error of HSE06's gap. In our three tests on gaps that end in an empty f level, HSE06 without spin–orbit coupling lay 0 to 1.1 eV above the measured optical gap.", "Coordinates of k are in the reciprocal axes of the conventional cell.", "The remaining notes are on the crystal's structure and ground state.", "Where empty 5f levels set the gap, that in r²SCAN can be far narrower than a hybrid functional's, and we haven't tested it against measurement.", "With spin–orbit coupling a gap in r²SCAN is usually too narrow, so it needn't be nearer the real one than the gap without."], "caution": "Some of these results are doubtful; see the notes after them.", "values": {"refractive_index_at_long_wavelengths": 2.26, "electronic_permittivity": 5.1, "refractive_index_at_589_nm": 2.36, "refractive_index_at_589_nm_by_polarisation": {"across c": 2.39, "along c": 2.3}, "birefringence_at_long_wavelengths": 0.036, "birefringence_at_589_nm": 0.097, "abbe_number": 15, "onset_of_direct_absorption_at_1_per_μm_eV": 4.01, "onset_above_band_gap_eV": 0.34, "onset_of_direct_absorption_at_10_per_μm_eV": 4.02, "direct_absorption_at_589_nm_per_μm": 0, "efficiency_of_an_ideal_solar_cell_0.5_μm_thick_by_direct_absorption_percent": 0.0}, "structure": {"cell": {"a": 3.898, "c": 36.173}, "sites": [["Sr", "3a", 0, 0, 0], ["Ca", "3b", 0, 0, 0.5], ["U", "6c", 0, 0, 0.2474], ["O", "6c", 0, 0, 0.0721], ["O", "6c", 0, 0, 0.1932], ["O", "6c", 0, 0, 0.302], ["O", "6c", 0, 0, 0.4335]], "relaxed_in": "r²SCAN", "starting_structure": "a calculated one from the Materials Project"}, "ground_state": {"method": "r²SCAN", "program": "dft", "energy_above_hull_meV_per_atom": 1, "magnetic_order": "none"}, "notes_on_the_results": {"notes": ["Every transition is moved up by 1.30 eV, which makes the least direct gap 4.01 eV, as in HSE06. The band gap in HSE06 is 3.67 eV, and without phonons nothing is absorbed between the two.", "The transition across r²SCAN's least direct gap, at a point near k = (0.23, 0.08, 1.34), is weak: its Kane energy 2|p|²/m is 0.30 eV, as a mean over polarisations (0.46 across c and 0.00 along c). That is summed over the 2 transitions within about 0.03 eV of the lowest. No transition at that point up to 3.0 eV higher has a mean Kane energy of 1 eV. But absorption is strong just above that gap, so the transition across the least direct gap doesn't describe the edge.", "Some polarisation reaches 1 per μm at 4.01 eV, and at 4.14 eV all of them do, a spread of 0.13 eV. By axis, it is first reached at 4.01 eV across c and 4.14 eV along c.", "Up to 11 eV, the mean ε₂, smoothed by 0.1 eV, has peaks of 11 at 4.3 eV, 6.5 at 5.5 eV, 3.8 at 7.7 eV and 4.1 at 9.8 eV.", "With an empty 5f shell, the real absorption can begin far under HSE06's gap. UO₃'s begins about 1 eV under it (Wei et al., Chem. Sci. 16, 6744, 2025), and uranyl salts absorb from 2.5 eV (Skrodzki et al., Sci. Rep. 8, 11629, 2018), though our HSE06 gives UO₂F₂ a gap of 5.0 eV. If p, d or f levels of uranium form a band edge, spin–orbit coupling mixes them, which can brighten a weak or forbidden transition, though not one that parity forbids, and can shrink the spread between polarisations. r²SCAN misplaces the f levels of uranium, so the transitions from or to them are unreliable.", "Spin–orbit coupling, which is left out, narrows the least direct gap by 0.24 eV, and may move the onsets by as much."]}, "run_times": {"this_property": ["HSE06 single point with band energies (12 atoms, 100 k-points, bands at 4 k-points): 71 s on 16 vCPUs (AMD EPYC).", "r²SCAN single point with independent-particle optics (12 atoms, 98 k-points, 118 bands, k·p interpolation between the k-points): 41 s on 4 vCPUs (AMD EPYC).", "r²SCAN single point with independent-particle optics (12 atoms, 98 k-points, 1 k-point for the optics, 54 empty bands): 14 s on 4 vCPUs (AMD EPYC).", "Together these used 23 vCPU-minutes."]}}